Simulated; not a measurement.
{"formula": "Sr2MgPd4Ge3", "space_group": "P-4m2", "property": "Bader charges", "method": {"name": "r²SCAN, with Bader's analysis of the density", "program": "our DFT code", "known_error": "In our tests on over 100 crystals, our DFT code's and VASP's mean charges of an element differed by 0.01 e in the median, and by about 0.3 e at most, in perchlorates, where our DFT code's match a calculation with all the electrons."}, "notes": ["Sites are numbered by element in the order of the structure's list, and are given only where an element's atoms differ by 0.05 e or more.", "A Bader charge is not an oxidation state: in a salt it's usually smaller, and in an alloy it also counts how the atoms share the space.", "Our own script averages the atoms' charges, and gives any maximum of the density on a bond between two like atoms of a non-metal or metalloid to those atoms.", "Electrons between the atoms, as in an electride, count as an atom's unless the density has a maximum there."], "structure": {"cell": {"a": 4.371, "c": 10.517}, "sites": [["Sr", "2g", 0, 0.5, 0.2566], ["Mg", "1a", 0, 0, 0], ["Pd", "1c", 0.5, 0.5, 0.5], ["Pd", "1d", 0, 0, 0.5], ["Pd", "2g", 0, 0.5, 0.8623], ["Ge", "1b", 0.5, 0.5, 0], ["Ge", "2g", 0, 0.5, 0.622]], "relaxed_in": "r²SCAN", "starting_structure": "a calculated one from the Alexandria database"}, "values": {"mean_charges_e": {"Sr": 1.4, "Mg": 1.5, "Pd": -0.94, "Ge": -0.18}, "charges_of_unlike_sites_e": {"Pd1": -0.58, "Pd2": -0.59, "Pd3": -1.3, "Ge1": -0.43, "Ge2": -0.06}, "mean_basin_volumes_Å3": {"Sr": 18.4, "Mg": 6.8, "Pd": 24.1, "Ge": 20.3}}, "ground_state": {"method": "r²SCAN", "program": "our DFT code", "energy_above_hull_meV_per_atom": 30, "magnetic_order": "none"}, "run_times": {"this_property": ["Our DFT code, r²SCAN single point with Bader charges (10 atoms, 432 k-points): 36 s on 4 vCPUs (AMD EPYC)."]}}